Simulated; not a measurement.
{"formula": "Ba3Zn3Bi", "space_group": "P6_3/m", "property": "electric field gradients and quadrupole couplings", "method": {"name": "r²SCAN", "program": "dft", "known_error": "In our tests on 74 crystals, 83 quadrupole couplings of various elements lay typically 10% from the measured ones, and within 25% four times in five, though small ones can be far off."}, "notes": ["The gradients are for atoms at rest. Vzz is the tensor's principal value of largest size. A coupling is the size of eQVzz/h, for the isotope's tabulated quadrupole moment Q (Stone, IAEA, INDC(NDS)-0833, 2021, and for Bi arXiv:2503.19488). The gradients are calculated with harder PAW data than usual, which can change the gradients at elements other than Bi by about a tenth.", "Spin–orbit coupling is left out, which can move the gradients at and beside Bi. In our tests it moved some heavy elements' by next to nothing, and Bi's in Bi₂Se₃ by over half."], "caution": "Some of these results are doubtful; see the notes after them.", "structure": {"cell": {"a": 10.95, "c": 4.706}, "sites": [["Ba", "6h", 0.4082, 0.0998, 0.25], ["Zn", "6h", 0.0274, 0.877, 0.25], ["Bi", "2c", "1/3", "2/3", 0.25]], "relaxed_in": "r²SCAN", "starting_structure": "a calculated one from the Alexandria database"}, "values": {"sites": {"Ba": {"Vzz_1e21_V_per_m2": 12.6, "asymmetry": 0.79, "isotope": "137Ba", "quadrupole_coupling_size_MHz": 71.9, "highest_NQR_line_MHz": 39.5}, "Zn": {"Vzz_1e21_V_per_m2": null}, "Bi": {"Vzz_1e21_V_per_m2": -39.3, "asymmetry": 0.0, "Vzz_axis": "along c", "isotope": "209Bi", "quadrupole_coupling_size_MHz": 401, "highest_NQR_line_MHz": 66.8}}}, "ground_state": {"method": "r²SCAN", "program": "dft", "energy_above_hull_meV_per_atom": 86, "magnetic_order": "none"}, "notes_on_the_results": {"notes": ["In 10²¹ V/m², Vzz comes out as +0.69 (asymmetry 0.05) at Zn. That isn't given as a value, since it changes much with the k-points.", "By Löwdin's projections, Bi's p orbital along the axis of Vzz holds 1.39 electrons, and the two across it 1.29 each on average. These counts move charge from anions to cations, so they compare only between sites with like neighbours, and to about 0.03 electron. In our tests an imbalance of under 0.2 electron followed the gradient poorly.", "At Ba, a coarser mesh of k-points may change the gradient by up to a quarter, or by 0.04 × 10²¹ V/m² where it is small."]}, "run_times": {"this_property": ["r²SCAN single point with electric field gradients, 2 runs (14 atoms, 800 eV cutoff): 57 s (275 k-points) and 81 s (504 k-points) on 16 vCPUs (Intel Xeon).", "r²SCAN single point (14 atoms, 275 k-points): 18 s on 16 vCPUs (Intel Xeon).", "Together these used 42 vCPU-minutes."]}}